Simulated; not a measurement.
{"formula": "CsRbHfSe3", "space_group": "C2/c", "property": "electric field gradients and quadrupole couplings", "method": {"name": "r²SCAN+rVV10", "program": "dft", "known_error": "In our tests on 74 crystals, 83 quadrupole couplings of various elements lay typically 10% from the measured ones, and within 25% four times in five, though small ones can be far off."}, "notes": ["The gradients are for atoms at rest. Vzz is the tensor's principal value of largest size. A coupling is the size of eQVzz/h, for the isotope's tabulated quadrupole moment Q (Stone, IAEA, INDC(NDS)-0833, 2021). A site's number counts its element's sites in the structure's order.", "Spin–orbit coupling is left out, which can move the gradients at and beside Hf. In our tests it moved some heavy elements' by next to nothing, and Bi's in Bi₂Se₃ by over half.", "The remaining notes are on the crystal's structure and ground state.", "The gap in r²SCAN+rVV10 is typically 20 to 30% too narrow, by our tests."], "caution": "Some of these results are doubtful; see the notes after them.", "values": {"sites": {"Cs": {"Vzz_1e21_V_per_m2": -5.62, "asymmetry": 0.29, "isotope": "133Cs", "quadrupole_coupling_size_MHz": 0.466, "highest_NQR_line_MHz": 0.099}, "Rb": {"Vzz_1e21_V_per_m2": -3.4, "asymmetry": 0.94, "Vzz_axis": "along b (towards a neighbouring Se)", "isotope": "87Rb", "quadrupole_coupling_size_MHz": 11.0, "highest_NQR_line_MHz": 6.24}, "Hf": {"Vzz_1e21_V_per_m2": -10.9, "asymmetry": 0.54, "isotope": "177Hf", "quadrupole_coupling_size_MHz": 889, "highest_NQR_line_MHz": 185}, "Se1": {"Vzz_1e21_V_per_m2": 6.88, "asymmetry": 0.35}, "Se2": {"Vzz_1e21_V_per_m2": -2.81, "asymmetry": 0.53}}}, "structure": {"cell": {"a": 7.708, "b": 16.079, "c": 7.102, "beta": 106.35}, "sites": [["Cs", "4e", 0, 0.2508, 0.25], ["Rb", "4e", 0, 0.599, 0.25], ["Hf", "4e", 0, 0.9559, 0.25], ["Se", "4e", 0, 0.8006, 0.25], ["Se", "8f", 0.2187, 0.0456, 0.5121]], "relaxed_in": "r²SCAN+rVV10", "starting_structure": "a calculated one from the Alexandria database"}, "ground_state": {"method": "r²SCAN+rVV10", "program": "dft", "energy_above_hull_meV_per_atom": 36, "magnetic_order": "none"}, "notes_on_the_results": {"notes": ["Where the asymmetry is near 1, Vzz's sign and axis say little."]}, "run_times": {"this_property": ["r²SCAN+rVV10 single point with electric field gradients (12 atoms, 108 k-points): 24 s on 16 vCPUs (Intel Xeon)."]}}